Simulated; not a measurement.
{"step": "Ru(CH2CHCHCH2)(PhEt)* → Ru(CH2CHCHCH2)* + PhEt*", "covered_by": "NH*, 10 in the cell, or 5.9 a nm²", "abbreviations": {"PhEt": "ethylbenzene, C8H10"}, "face": "Ru(10-15)", "about": "Part of a network of reactions for the thermal atomic layer deposition of Ru on itself. The slab was cut from the crystal at rev-vdW-DF2's lattice (a = 2.711, c = 4.276 Å), and is 7.2 Å thick, with its lowest 50% of atoms held. It has narrow (0001) terraces, between steps of both close-packed sorts. In rev-vdW-DF2's tests of this slab with Cl, CO and an adatom, a finer k-mesh than the energies' moved an energy of adsorption by up to 0.01 eV (0.6%), a wider cell (where the site was the same) by 0.01 eV (0.6%), and more held layers by 0.13 eV (7.0%), where the percentages are of those energies' mean size.", "method": "Plane-wave PAW DFT in our DFT code. rev-vdW-DF2 made the structures and vibrations, from starts that learned potentials proposed, and r²SCAN+rVV10, optB88-vdW and RPBE are single points on those structures. optB88-vdW is close kin to rev-vdW-DF2, so their agreement shows little. RPBE has no dispersion, so it binds large fragments too weakly, to the slab and to each other. A star marks what is adsorbed. Energies are electronic, with no zero-point energy unless they say so. PET-MAD ran with D3 dispersion. The slab is Ru100, with its lowest 50 atoms held, in a cell of 1.69 nm² by 25 Å, with a dipole correction. Its k-mesh is 2×2 shifted for structures and 2×2 shifted for energies, which are extrapolated from a Gaussian smearing of 0.2 eV. Each energy had a search for lower electronic states. rev-vdW-DF2's also tested for a magnet, and the other methods have spin only where it found one. In a bond or a structure the slab's atoms are marked (s) and the layer's (l), and z is from the slab's highest atom under the layer alone. Atoms count as bonded within 1.22 times the sum of their covalent radii plus 0.1 Å, and hollows of different stacking aren't told apart. Wavenumbers are with the slab held still, so by the reduced mass the stretch of a bond to one of its atoms is too low, by up to about half where that atom is much the lighter. The layer is held still too, so the stretch of a heavy atom's bond to one of its light atoms can be several times too low. The layer's copies are spectators, and whatever the equation names is added to them. Every structure has that same count, which stay whole on the slab but are arranged anew, and its energy is taken against the layer alone, as its own search arranged it, which needn't be the lowest way. What is added can squeeze the spectators into the rest of a small cell, which can cost more than on a wide face at this coverage. Only a metal atom that is added, bare or in a complex, may bond to spectators, and not if one of its ligands is their like. Any other bond to one counts as another species, and so as another step. Whether such a layer would form, or last at a process's temperature, isn't tested here. Each reactant and product is at its lowest found, in a cell of its own with the whole layer. But Ru(CH2CHCHCH2)(PhEt)* was sought by landing the free molecule, so a lower form may lie behind a barrier. A path may pass through such a form, and the values still count from the given one.", "the_layer_alone_in_rev-vdW-DF2": {"copies_by_their_bonds": {"N to 3 Ru": 8, "N to 4 Ru": 2}}, "search": "The learned potential PET-MAD began 64 scans, tried tops in 128 further arrangements of the spectators, and refined the lowest. Another search began from a low pose of Ru(CH2CHCHCH2)(PhEt)* that DFT had relaxed. DFT tried only the lowest few paths, and a lower one may exist. Moves between sites, of the spectators too, are taken to be faster than the step.", "known_errors": ["Against 15 barriers of small molecules on Ru, Rh, Ir and NiAl, derived from measurements (three are those of functionals that match molecular beams, one of them RPBE), the mean absolute error was 0.41 eV (46% of the mean size) in rev-vdW-DF2, 0.50 (55%) in r²SCAN+rVV10, 0.35 (39%) in optB88-vdW and 0.16 (18%) in RPBE. On average rev-vdW-DF2 put the 7 from the gas 0.56 eV (77%) too low, the 5 splittings on the surface 0.29 eV (31%) too low and the 3 recombinations 0.28 eV (22%) too high. In rev-vdW-DF2, 29 differences between them of over 0.2 eV (0.87 on average) were 58% off, and 86% had the right sign. So rev-vdW-DF2 missed our pass mark (0.2 eV and 25%, with differences under 50% off and 85% right in sign). RPBE met it. Trends between faces are barely tested. No measured case had a halogen, a precursor or a large ligand, or was on Mo or a silicide.", "In all 26 whole reactions that were checked against tabulated enthalpies (of metal halides, carbonyls and RuO₄), all four methods put the way from the gaseous precursor to the film too far uphill, by a mean 1.6 to 1.9 eV a molecule (47% to 57% of the mean size). Their spread doesn't show this error, and how it's shared among the steps is unknown.", "That check is of clean faces. Among spectators only two values were checked, water's binding among O on Ru and CO's barrier to burning among O on Rh (with 0.44 of a layer, against the measured 0.5), and the mean absolute error was 0.18 eV (20% of the mean size) in rev-vdW-DF2, 0.33 (37%) in r²SCAN+rVV10, 0.18 (21%) in optB88-vdW and 0.27 (30%) in RPBE. These are too few for a pass.", "A lower arrangement may exist. A fragment that is no step's reactant has seldom had such a start.", "Of 161 random states and tops on covered faces, a search twice as long from another seed found one lower by over 0.1 eV for 29 (18%), by 1.12 eV at most, and only a higher one for 25. It found one for 1 of the 2 that had none.", "In 14 random cases with no spin in the narrower cells, VASP's r²SCAN+rVV10 gave the saddles' heights over their two ends within 0.008 eV of this program's on average (1.0% of their mean size), and 0.04 eV at worst."], "outcome": "The top is a saddle that was converged on DFT's forces, with a negative curvature along its mode. DFT relaxations from its two sides gave the structures before and after it. Those could stop at 0.05 eV/Å, so either may be a shelf and no true minimum.", "top_above_the_reactants_eV": {"covered": {"rev-vdW-DF2": 0.96, "r²SCAN+rVV10": 1.06, "optB88-vdW": 0.79, "RPBE": 0.61, "range": "0.45 eV, 53% of their mean size (0.27 eV without RPBE)"}}, "top_above_the_free_molecule_eV": {"covered": {"rev-vdW-DF2": -1.92, "r²SCAN+rVV10": -2.15, "optB88-vdW": -2.17, "RPBE": 0.82, "range": "2.99 eV, 169% of their mean size (0.25 eV without RPBE)", "signs": "differ, but only by RPBE's"}, "clean": {"rev-vdW-DF2": -4.9, "r²SCAN+rVV10": -5.38, "optB88-vdW": -4.8, "RPBE": -2.02}}, "rise_of_the_top_from_the_clean_face_eV": {"rev-vdW-DF2": 2.99, "r²SCAN+rVV10": 3.22, "optB88-vdW": 2.63, "RPBE": 2.84, "range": "0.59 eV, 20% of their mean size (0.59 eV without RPBE)", "signs": "agree"}, "entrance": "PET-MAD pressed the molecule through the layer onto the slab and lifted it off in several ways, and DFT relaxed only the highest point of the lowest one or two, with the height of its centre held and springs that keep its bonds from stretching far, which can raise it. A point whose layer then moved by over 0.8 Å is passed over, so the easiest way in may be lower. It lay 4.0 Å from the slab, and at -0.32 eV against the free molecule in rev-vdW-DF2. So no clear barrier over the gas was seen, but the potential may hide one further in.", "rates": {"about": "By transition-state theory, at kT/h over the highest in free energy of the top and the two sides, with no tunnelling, diffusion or count of equivalent paths. Where two fragments meet, a constant is per site, and is to be multiplied by both coverages. The adsorbate's atoms vibrate harmonically on a rigid slab, with imaginary modes and those under 50 cm⁻¹ raised to that, which understates the entropy of what is loosely bound. They leave out the layer's own vibrations and the entropy of its arrangements. The products apart have no energy here, so no rise to them is counted.", "°C": [200, 300, 400], "forward": {"rev-vdW-DF2_zero_point_change_to_the_top_eV": -0.03, "rev-vdW-DF2_prefactor_over_the_top_at_300_°C_per_s": "7.3e+12", "log10_rate_constant_per_s": {"rev-vdW-DF2": [2.9, 4.7, 6.0], "r²SCAN+rVV10": [1.9, 3.8, 5.2], "optB88-vdW": [4.8, 6.2, 7.2], "RPBE": [6.7, 7.8, 8.6], "range": [4.8, 4.0, 3.4], "range_without_RPBE": [2.9, 2.4, 2.0]}}, "from_the_gas": {"about": "Of an ideal gas that is trapped at every collision, and then either leaves or takes this step, on 15 sites a nm². It assumes a free way to where the path begins, which may be a ready hole in the layer, so the real chance may be orders of magnitude lower.", "collisions_per_site_and_s_at_10_Pa": [5000.0, 4500.0, 4200.0], "log10_chance_per_collision_if_the_way_in_is_free": {"rev-vdW-DF2": [0.0, 0.0, 0.0], "r²SCAN+rVV10": [0.0, 0.0, 0.0], "optB88-vdW": [0.0, 0.0, 0.0], "RPBE": [-14.3, -12.7, -11.6], "range": [14.3, 12.7, 11.6], "range_without_RPBE": [0.0, 0.0, 0.0]}}}, "in_rev-vdW-DF2": {"apart": {"Ru(CH2CHCHCH2)(PhEt)*": "Ru to 5 Ru; C to 1 Ru (×6)"}, "along_the_path": {"before": {"eV_against_the_top_on_the_structures_mesh": -0.08, "parting_Ru1–C26_Å": 2.19, "bonded": "Ru to 5 Ru; C to 1 Ru (×6)"}, "top": {"eV_against_the_top_on_the_structures_mesh": 0.0, "parting_Ru1–C26_Å": 2.39, "bonded": "Ru to 5 Ru; C to 1 Ru (×6)"}, "after": {"eV_against_the_top_on_the_structures_mesh": -0.25, "parting_Ru1–C26_Å": 2.92, "bonded": "Ru to 5 Ru; C to 1 Ru (×7)"}}, "at_the_top": {"bonds_to_the_slab_Å": {"Ru1–Ru(s)": [2.55, 2.61, 2.62, 2.65, 2.74], "C2–Ru(s)": [2.17], "C5–Ru(s)": [2.23], "C7–Ru(s)": [2.24], "C20–Ru(s)": [2.27], "C22–Ru(s)": [2.3], "C24–Ru(s)": [2.19]}, "own_bonds_Å": {"C2–C5": 1.42, "C5–C7": 1.46, "Ru1–C9": 2.13, "C7–C9": 1.47, "C12–C16": 1.53, "C16–C19": 1.5, "C19–C20": 1.45, "C20–C22": 1.43, "C22–C24": 1.45, "Ru1–C26": 2.39, "C24–C26": 1.45, "C19–C28": 1.38, "C26–C28": 1.43}, "bader_charge_e": -0.57, "bader_charges_e": {"Ru1": 0.19, "C2": -0.15, "C5": -0.11, "C7": -0.1, "C9": -0.17, "C12": 0.02, "C16": 0.03, "C19": -0.0, "C20": -0.11, "C22": -0.09, "C24": -0.12, "C26": -0.11, "C28": -0.06}, "work_function_eV": {"the_layer_alone": 3.76, "with_it": 3.61}, "wavenumbers_cm-1": "109i 53 64 86 98 101 106 137 145 155 169 186 237 252 257 277 327 334 360 396 403 426 469 481 505 552 571 611 637 673 702 730 761 774 805 809 830 837 857 866 868 910 920 958 982 989 998 1046 1053 1061 1122 1130 1145 1173 1219 1238 1273 1317 1334 1347 1359 1367 1376 1395 1406 1417 1430 1449 1450 1455 1512 2801 2846 2932 2950 2978 2979 2992 2998 3011 3013 3039 3047 3047 3061 3064 3097", "to_the_nearest_spectators_Å": ["H14–H(l) 2.33", "H11–N(l) 2.72", "C20–N(l) 2.87"], "structure_Å": "Ru1 0.00 0.00 0.60; C2 3.21 -3.57 1.74; H3 2.20 -3.98 1.70; H4 3.97 -4.26 2.12; C5 3.42 -2.18 1.93; H6 4.40 -1.86 2.30; C7 2.39 -1.15 1.94; H8 2.66 -0.30 2.58; C9 0.96 -1.44 1.84; H10 0.35 -1.21 2.74; H11 0.73 -2.45 1.46; C12 -3.14 4.47 3.48; H13 -2.93 5.39 2.91; H14 -4.21 4.47 3.71; H15 -2.59 4.55 4.43; C16 -2.75 3.20 2.72; H17 -3.30 3.16 1.75; H18 -3.11 2.32 3.27; C19 -1.28 3.02 2.45; C20 -0.43 4.13 2.10; H21 -0.78 5.14 2.36; C22 0.96 3.95 1.87; H23 1.64 4.80 1.99; C24 1.52 2.62 1.92; H25 2.59 2.52 2.11; C26 0.67 1.52 2.32; H27 1.15 0.72 2.88; C28 -0.72 1.76 2.57; H29 -1.34 0.94 2.97; Ru(s) -0.71 1.15 -1.68; Ru(s) 0.61 -1.31 -1.60; Ru(s) -1.91 -1.04 -0.84; Ru(s) 1.19 2.12 -0.19; Ru(s) 2.64 -0.25 -0.09; Ru(s) 3.72 -2.74 -0.20; Ru(s) -0.06 4.48 -0.11; H(l) -5.07 4.96 1.60; N(l) -1.51 -3.94 1.03; N(l) -2.10 5.03 -0.05"}}, "notes": ["In RPBE the reactant lies above the free molecule at this structure, so barriers and rates from that state mean little there."], "notes_on_the_results": {"doubts": ["Ru(CH2CHCHCH2)(PhEt)* on the clean face has a ring that lies on the slab, and holds its Ru by only one carbon, so it's well on the way to splitting."]}, "run_times": ["a search for a fragment's layers with the learned potential PET-MAD (170 atoms): 4,888 s on 16 vCPUs (AMD EPYC).", "anneals by molecular dynamics, and relaxations with a learned potential, and not DFT (120 atoms): 128 s on one shared H100.", "relaxations with a learned potential, and not DFT (120 atoms): 1 s on one shared H100.", "rev-vdW-DF2 relaxation of a slab in our DFT code, 5 runs (120 atoms): 234 to 548 s each on 16 vCPUs (AMD EPYC, Intel Xeon).", "rev-vdW-DF2 single point on a slab in our DFT code, with a search for lower electronic states, 4 runs (120 to 149 atoms): 63 to 953 s each on 16 vCPUs (AMD EPYC, Intel Xeon).", "a search for a fragment's poses with the learned potential PET-MAD (129 atoms): 3,362 s on 16 vCPUs (Intel Xeon).", "a search for a step's saddles with the learned potential PET-MAD, 3 runs (129 to 149 atoms): 2,971 to 4,786 s each on 16 vCPUs (AMD EPYC).", "a search for a fragment's poses among spectators with the learned potential PET-MAD (149 atoms): 1,539 s on 16 vCPUs (AMD EPYC).", "rev-vdW-DF2 search for a saddle and its ends in our DFT code, with the learned potential PET-MAD choosing the steps, 2 runs (149 atoms): 2,360 to 2,913 s each on 16 vCPUs (AMD EPYC, Intel Xeon).", "r²SCAN+rVV10 single point on a slab in our DFT code, with a search for lower electronic states, 2 runs (120 to 149 atoms): 257 to 686 s each on 16 vCPUs (AMD EPYC, Intel Xeon).", "optB88-vdW single point on a slab in our DFT code, with a search for lower electronic states, 2 runs (120 to 149 atoms): 93 to 94 s each on 16 vCPUs (AMD EPYC).", "RPBE single point on a slab in our DFT code, with a search for lower electronic states, 2 runs (120 to 149 atoms): 59 to 222 s each on 16 vCPUs (AMD EPYC, Intel Xeon).", "rev-vdW-DF2 force constants of an adsorbate by finite differences in our DFT code, 5 runs (149 atoms): 1,514 to 2,230 s each on 16 vCPUs (AMD EPYC, Intel Xeon)."]}